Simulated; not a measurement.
{"formula": "CdMo6S8", "space_group": "R-3", "property": "Bader charges", "method": {"name": "r²SCAN, with Bader's analysis of the density", "program": "our DFT code", "known_error": "In our tests on over 100 crystals, our DFT code's and VASP's mean charges of an element differed by 0.01 e in the median, and by about 0.3 e at most, in perchlorates, where our DFT code's match a calculation with all the electrons."}, "notes": ["Sites are numbered by element in the order of the structure's list, and are given only where an element's atoms differ by 0.05 e or more.", "A Bader charge is not an oxidation state: in a salt it's usually smaller, and in an alloy it also counts how the atoms share the space.", "Our own script averages the atoms' charges, and gives any maximum of the density on a bond between two like atoms of a non-metal or metalloid to those atoms.", "Electrons between the atoms, as in an electride, count as an atom's unless the density has a maximum there."], "structure": {"cell": {"a": 9.42, "c": 10.834}, "sites": [["Cd", "3a", 0, 0, 0], ["Mo", "18f", 0.0145, 0.1718, 0.3962], ["S", "6c", 0, 0, 0.2259], ["S", "18f", 0.0169, 0.3833, 0.2535]], "relaxed_in": "r²SCAN", "starting_structure": "a calculated one from the Materials Project"}, "values": {"mean_charges_e": {"Cd": 1.0, "Mo": 1.03, "S": -0.9}, "charges_of_unlike_sites_e": {"S1": -0.85, "S2": -0.91}, "mean_basin_volumes_Å3": {"Cd": 19.3, "Mo": 13.2, "S": 22.4}}, "ground_state": {"method": "r²SCAN", "program": "our DFT code", "energy_above_hull_meV_per_atom": 4, "magnetic_order": "none"}, "notes_on_the_results": {"notes": ["The remaining notes are on the crystal's structure and ground state.", "The ground state's Fermi level lies about 0.4 eV below a gap of about 0.7 eV, with 2 holes between them for every 15 atoms."]}, "run_times": {"this_property": ["Our DFT code, r²SCAN single point with Bader charges (15 atoms, 324 k-points): 12 s on 16 vCPUs (AMD EPYC)."]}}